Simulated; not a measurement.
{"step": "MoCp2* + H* → Mo(Cp)* + CpH*", "abbreviations": {"CpH": "cyclopentadiene, C5H6", "Cp": "cyclopentadienyl, C5H5"}, "face": "Mo₃Si(110)", "about": "Part of a network of reactions for the thermal atomic layer deposition of Mo3Si on itself. The slab was cut from the crystal at rev-vdW-DF2's lattice (a = 4.891 Å), and is 6.7 Å thick, with its lowest 44% of atoms held and Si outermost. In rev-vdW-DF2 it had the lowest surface energy of 15 endings of 5 low-index faces that aren't polar, each in its smallest cell, at chemical potentials midway between those of the film's equilibria with its two neighbouring solids. In rev-vdW-DF2's tests of this slab with Cl, CO and an adatom, a finer k-mesh than the energies' moved an energy of adsorption by up to 0.008 eV (0.5%), a wider cell (where the site was the same) by 0.005 eV (0.3%), and more held layers by 0.05 eV (3.1%), where the percentages are of those energies' mean size.", "method": "Plane-wave PAW DFT in our DFT code. rev-vdW-DF2 made the structures and vibrations, from starts that learned potentials proposed, and r²SCAN+rVV10, optB88-vdW and RPBE are single points on those structures. optB88-vdW is close kin to rev-vdW-DF2, so their agreement shows little, and RPBE has no dispersion, so it binds large fragments too weakly. A star marks what is adsorbed. Each fragment is alone in its cell on a clean face, where a film that grows is crowded and rough. Energies are electronic, with no zero-point energy unless they say so. The slab is Mo72Si36, with its lowest 48 atoms held, in a cell of 2.03 nm² by 25 Å, with a dipole correction. Its k-mesh is 2×2 shifted for structures and 2×2 shifted for energies, which are extrapolated from a Gaussian smearing of 0.2 eV. Each energy had a search for lower electronic states. rev-vdW-DF2's also tested for a magnet, and the other methods have spin only where it found one. Wavenumbers are with the slab held still, so by the reduced mass the stretch of a bond to one of its atoms is too low, by up to about half where that atom is much the lighter. Reactants and products are each at their lowest found, and apart, from runs that aren't among those timed here. Atoms count as bonded within 1.22 times the sum of their covalent radii plus 0.1 Å, and hollows of different stacking aren't told apart.", "search": "The learned potential PET-MAD began 64 scans, and refined the lowest. Another learned potential climbed from 32 copies of the lowest tops. DFT tried 1 of the lowest paths, and a lower one may exist. Moves between sites and conformers are taken to be faster than the step. One calculator jumped between all these structures, which is the likely cause of any warning on its trajectory's energy.", "known_errors": ["Against 15 barriers of small molecules on Ru, Rh, Ir and NiAl, derived from measurements (three are those of functionals that match molecular beams, one of them RPBE), the mean absolute error was 0.41 eV (46% of the mean size) in rev-vdW-DF2, 0.50 (55%) in r²SCAN+rVV10, 0.35 (39%) in optB88-vdW and 0.16 (18%) in RPBE. On average rev-vdW-DF2 put the 7 from the gas 0.56 eV (77%) too low, the 5 splittings on the surface 0.29 eV (31%) too low and the 3 recombinations 0.28 eV (22%) too high. In rev-vdW-DF2, 29 differences between them of over 0.2 eV (0.87 on average) were 58% off, and 86% had the right sign. So rev-vdW-DF2 missed our pass mark (0.2 eV and 25%, with differences under 50% off and 85% right in sign). RPBE met it. Trends between faces are barely tested. No measured case had a halogen, a precursor or a large ligand, or was on Mo or a silicide.", "In all 26 whole reactions that were checked against tabulated enthalpies (of metal halides, carbonyls and RuO₄), all four methods put the way from the gaseous precursor to the film too far uphill, by a mean 1.6 to 1.9 eV a molecule (47% to 57% of the mean size). Their spread doesn't show this error, and how it's shared among the steps is unknown.", "A random 162 steps were searched again on PET-MAD alone, about three times as hard and from another seed. In rev-vdW-DF2 its top was over 0.1 eV lower (about 14% of a typical barrier) in 24, and that much higher in 11. Only 10 of the lower ones were converged saddles that lead to the products, and those were at most 0.5 eV lower.", "As a test of the program alone, VASP made r²SCAN+rVV10 single points on the same structures for 1099 steps of smaller fragments without spin. Its barriers differed from our DFT code's by a mean 0.004 eV (0.6% of their mean size), and by at most 0.03."], "outcome": "The top is a saddle that was converged on DFT's forces, with a negative curvature along its mode. DFT relaxations from its two sides gave the structures before and after it. Those could stop at 0.05 eV/Å, so either may be a shelf and no true minimum. It's the highest point of a path of several stages, not all of which DFT followed.", "top_above_the_reactants_eV": {"r²SCAN+rVV10": 0.81, "optB88-vdW": 0.58, "RPBE": 0.34}, "reaction_energy_eV": {"r²SCAN+rVV10": -1.49, "optB88-vdW": -1.52, "RPBE": -1.71, "signs": "agree"}, "rates": {"about": "By transition-state theory, at kT/h over the highest in free energy of the top and the two sides, with no tunnelling, diffusion or count of equivalent paths. Where two fragments meet, a constant is per site, and is to be multiplied by both coverages. The adsorbate's atoms vibrate harmonically on a rigid slab, with imaginary modes and those under 50 cm⁻¹ raised to that, which understates the entropy of what is loosely bound.", "°C": [200, 300, 400], "forward": {"rev-vdW-DF2_zero_point_change_to_the_top_eV": -0.03, "rev-vdW-DF2_prefactor_over_the_top_at_300_°C_per_s": "3.2e+13", "log10_rate_constant_per_s": {"rev-vdW-DF2": [5.9, 7.3, 8.3], "r²SCAN+rVV10": [5.2, 6.7, 7.8], "optB88-vdW": [7.6, 8.7, 9.4], "RPBE": [10.2, 10.8, 11.2], "range": [5.0, 4.1, 3.4], "range_without_RPBE": [2.4, 2.0, 1.6]}}, "backward": {"rev-vdW-DF2_zero_point_change_to_the_top_eV": -0.16, "rev-vdW-DF2_prefactor_over_the_top_at_300_°C_per_s": "3.6e+13", "log10_rate_constant_per_s": {"rev-vdW-DF2": [-8.5, -4.6, -1.8], "r²SCAN+rVV10": [-9.3, -5.2, -2.4], "optB88-vdW": [-7.3, -3.6, -0.9], "RPBE": [-6.7, -3.1, -0.5], "range": [2.6, 2.1, 1.9], "range_without_RPBE": [2.0, 1.6, 1.5]}}}, "in_rev-vdW-DF2": {"apart": {"MoCp2*": "Mo to 2 Mo and 2 Si; C to 1 Mo (×2); C to 1 Si", "H*": "H to 3 Mo", "Mo(Cp)*": "Mo to 3 Mo and 3 Si", "CpH*": "C to 1 Mo and 1 Si; C to 1 Mo (×2); C to 1 Si"}, "along_the_path": {"before": {"eV_against_the_top_on_the_structures_mesh": -0.54, "parting_Mo1–C16_Å": 2.19, "forming_C18–H22_Å": 2.66, "bonded": "Mo to 2 Mo and 2 Si; C to 1 Mo; H to 1 Mo; H to 1 Si"}, "top": {"eV_against_the_top_on_the_structures_mesh": 0.0, "parting_Mo1–C16_Å": 2.25, "forming_C18–H22_Å": 1.5, "bonded": "Mo to 2 Mo and 2 Si; C to 1 Mo; H to 1 Mo; H to 1 Si"}, "after": {"eV_against_the_top_on_the_structures_mesh": -0.97, "parting_Mo1–C16_Å": 2.29, "forming_C18–H22_Å": 1.11, "bonded": "Mo to 2 Mo and 2 Si; C to 1 Mo; H to 1 Mo"}}, "at_the_top": {"bonds_to_the_slab_Å": {"Mo1–Si(s)": [2.56, 2.65], "Mo1–Mo(s)": [2.67, 2.71], "C16–Mo(s)": [2.47], "H17–Mo(s)": [1.98], "H22–Si(s)": [1.7]}, "own_bonds_Å": {"Mo1–C2": 2.33, "Mo1–C4": 2.37, "C2–C4": 1.43, "Mo1–C6": 2.38, "C4–C6": 1.43, "Mo1–C8": 2.37, "C6–C8": 1.42, "Mo1–C10": 2.33, "C2–C10": 1.43, "C8–C10": 1.43, "C12–C14": 1.39, "Mo1–C16": 2.25, "C14–C16": 1.47, "C16–H17": 1.16, "C16–C18": 1.5, "C12–C20": 1.41, "C18–C20": 1.42}, "bader_charge_e": -0.15, "bader_charges_e": {"Mo1": 0.78, "C2": -0.14, "C4": -0.14, "C6": -0.12, "C8": -0.12, "C10": -0.13, "C12": -0.03, "C14": -0.06, "C16": -0.34, "C18": -0.07, "C20": -0.04}, "work_function_eV": {"clean": 4.7, "with_it": 4.18}, "d_band_centre_of_the_bonded_atoms_when_clean_eV": -0.28, "largest_move_of_a_slab_atom_Å": 0.14, "wavenumbers_cm-1": "1084i 48 62 70 77 110 129 136 152 165 181 227 308 322 332 353 538 575 579 584 707 762 784 787 799 801 810 814 820 857 877 885 887 929 949 994 998 1028 1043 1045 1048 1077 1099 1107 1126 1165 1237 1242 1262 1343 1351 1355 1395 1408 1410 1438 2252 3028 3101 3111 3124 3128 3135 3143 3147 3163", "structure_Å": "Mo1 0.00 0.00 1.66; C2 -1.61 -0.65 3.21; H3 -2.10 -1.62 3.15; C4 -2.09 0.56 2.62; H5 -3.00 0.67 2.04; C6 -1.18 1.60 2.97; H7 -1.25 2.64 2.67; C8 -0.15 1.04 3.79; H9 0.69 1.58 4.21; C10 -0.41 -0.35 3.93; H11 0.21 -1.06 4.47; C12 3.17 -0.30 3.96; H13 3.69 0.20 4.78; C14 2.80 0.29 2.76; H15 3.07 1.30 2.43; C16 2.13 -0.69 1.90; H17 2.82 -0.73 0.97; C18 2.19 -1.97 2.69; H19 1.43 -2.75 2.59; C20 2.78 -1.66 3.94; H21 2.88 -2.36 4.77; H22 3.01 -2.73 1.69; Mo(s) -1.24 0.80 -0.56; Mo(s) 1.47 -0.78 -0.47; Si(s) -1.01 -1.72 0.07; Si(s) 1.21 1.74 0.07; Si(s) 2.99 -2.99 0.02"}}, "notes": ["Whatever has over nine atoms other than H is in a wider cell than the rest. Each energy is taken against its own cell's clean slab."], "doubts": ["Some of these results are doubtful; see the notes after them."], "notes_on_the_results": {"doubts": ["MoCp2* has a ring that lies on the slab, and holds its Mo by only one carbon, so it's well on the way to splitting."]}, "run_times": ["a search for a fragment's poses with the learned potential PET-MAD (129 atoms): 2,392 s on 16 vCPUs (Intel Xeon).", "a search for a step's saddles with the learned potential PET-MAD (130 atoms): 8,896 s on 16 vCPUs (Intel Xeon).", "rev-vdW-DF2 search for a saddle and its ends in our DFT code, with the learned potential PET-MAD choosing the steps (130 atoms): 2,283 s on 16 vCPUs (AMD EPYC).", "rev-vdW-DF2 relaxation of a slab in our DFT code (108 atoms): 55 s on 16 vCPUs (AMD EPYC).", "rev-vdW-DF2 single point on a slab in our DFT code, with a search for lower electronic states, 3 runs (108 to 130 atoms): 33 to 1,070 s each on 16 vCPUs (AMD EPYC, Intel Xeon).", "r²SCAN+rVV10 single point on a slab in our DFT code, with a search for lower electronic states, 2 runs (108 to 130 atoms): 122 to 316 s each on 16 vCPUs (AMD EPYC, Intel Xeon).", "optB88-vdW single point on a slab in our DFT code, with a search for lower electronic states, 2 runs (108 to 130 atoms): 48 to 93 s each on 16 vCPUs (AMD EPYC, Intel Xeon).", "RPBE single point on a slab in our DFT code, with a search for lower electronic states, 2 runs (108 to 130 atoms): 31 to 77 s each on 16 vCPUs (AMD EPYC).", "searches for saddles and their ends with a learned potential, and not DFT (130 atoms): 20 s on one shared H100.", "rev-vdW-DF2 force constants of an adsorbate by finite differences in our DFT code, 4 runs (130 atoms): 982 to 2,940 s each on 16 vCPUs (AMD EPYC, Intel Xeon)."]}